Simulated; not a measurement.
{"formula": "MnWO4", "space_group": "P2/c", "property": "a calculation that gave no result", "of": "the optical frequencies, with the atoms that move in each", "method": {"name": "lattice dynamics at Γ, starting from the crystal as relaxed in LDA", "program": "our DFT code", "in_general": "The harmonic frequencies at the zone centre of the primitive cell are calculated in the ground state's own method and magnetic order, for a metal or an insulator. They leave out the longitudinal shift, anharmonicity and the rest of the zone, so they can't show that a crystal is stable. Against 15 or more crystals' measurements, r²SCAN's and HSE06's highest frequency was typically 2 or 3% off, more if soft. Our DFT code gives the force constants, or VASP the forces on displaced atoms, from which our own scripts take them. The scripts impose the crystal's symmetry and the acoustic sum rule, and find the modes."}, "notes": ["Its times may leave out other runs that it had begun."], "structure": {"cell": {"a": 4.613, "b": 5.601, "c": 4.921, "beta": 90.83}, "sites": [["Mn", "2e", 0, 0.1653, 0.25], ["W", "2f", 0.5, 0.6736, 0.25], ["O", "4g", 0.2372, 0.1237, 0.5975], ["O", "4g", 0.2792, 0.3892, 0.0698]], "relaxed_in": "LDA", "starting_structure": "a measured one from the Crystallography Open Database"}, "notes_on_the_results": {"notes": ["It was stopped before it finished."]}, "run_times": {"this_calculation": ["Our DFT code, LDA DFPT Γ-point phonons with their ground state, unfinished (48 atoms, 96 k-points, spin-polarised): 20 h on 16 vCPUs (Intel Xeon)."]}}